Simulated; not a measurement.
{"formula": "Sr3PdSn3", "space_group": "C2/m", "property": "plasma frequency and Fermi velocity", "method": {"name": "r²SCAN", "program": "The DFT code and BoltzTraP2 26.3.1", "known_error": "In our tests on 28 metals, its plasma frequencies missed the measured ones by 13% in the median and were mostly too high, most of all in the magnets Fe and FeSn, at 1.7 and 2.6 times the measured."}, "notes": ["BoltzTraP2 interpolated the bands from 431 irreducible k-points. The sums over the Fermi surface are at 300 K, without spin–orbit coupling. The plasma frequency is Drude's, unscreened. All electrons are taken to have one mean free path λ, which isn't calculated. Correlations that make electrons heavier are left out."], "structure": {"cell": {"a": 11.802, "b": 4.87, "c": 15.872, "beta": 110.13}, "sites": [["Sr", "4i", 0.0314, 0, 0.3851], ["Sr", "4i", 0.0986, 0, 0.9195], ["Sr", "4i", 0.245, 0, 0.2357], ["Pd", "4i", 0.2534, 0, 0.6021], ["Sn", "4i", 0.353, 0, 0.4614], ["Sn", "4i", 0.3877, 0, 0.922], ["Sn", "4i", 0.4578, 0, 0.76]], "relaxed_in": "r²SCAN", "starting_structure": "a calculated one from the Alexandria database"}, "values": {"plasma_frequency_eV": 2.63, "rms_fermi_velocity_1e5_m_per_s": 4.91, "resistivity_times_mean_free_path_1e-16_ohm_m2": 36.3, "lowest_plasma_frequency_eV": 1.98, "highest_plasma_frequency_eV": 3.47, "resistivity_times_mean_free_path_along_best_axis_1e-16_ohm_m2": 22.1, "resistivity_times_mean_free_path_along_worst_axis_1e-16_ohm_m2": 59.1}, "ground_state": {"method": "r²SCAN", "program": "dft", "energy_above_hull_meV_per_atom": 17, "magnetic_order": "none"}, "notes_on_the_results": {"notes": ["The plasma frequency is 3.47 eV along b, 2.19 at 8° from [101] and 1.98 at 10° from [10−1], with a root mean square of 2.63. On their own k-mesh, these sums have 0.34 states per eV and atom at the Fermi level.", "The resistivity times λ is 22.1 × 10⁻¹⁶ Ω m² along b, 48.8 at 12° from [101] and 59.1 at 6° from [10−1], with a harmonic mean of 36.3."]}, "run_times": {"this_property": ["r²SCAN single point with band energies, 5 runs (14 atoms, 120 k-points): from 24 s (bands at 61 k-points) to 71 s (bands at 320 k-points) on 16 vCPUs (AMD EPYC), summing to 3.6 min.", "BoltzTraP2, band interpolation and Boltzmann transport, 3 runs (14 atoms, 6 bands): from 2 s (61 irreducible k-points) to 3 s (431 irreducible k-points) on 4 vCPUs (AMD EPYC), summing to 7 s.", "Together these used 58 vCPU-minutes."]}}